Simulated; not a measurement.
{"formula": "Cd4OS3", "space_group": "Pmn2_1", "property": "point defect", "of": {"defect": "S vacancy", "site": ["S", "2a", 0, 0.1543, 0.6091]}, "method": {"name": "r²SCAN supercell at one k-point, searched from several starting structures in PBEsol, corrected for its size, and set against HSE06's band edges", "program": "VASP 6.6.1, with our DFT code for the band edges and the permittivity, and pydefect 0.10.1 for the correction", "known_error": "Seven anion vacancies' levels were 0.6 eV from measured ones on average; formation energies were 0.5 eV off for Schottky and Frenkel pairs, nearly all in halides, and a like calculation of neutral oxygen vacancies was 0.8 eV off."}, "notes": ["The remaining notes are on the crystal's structure and ground state.", "The gap of an oxide of Zn, Cd, In or tetravalent Sn in r²SCAN is often half the real one."], "caution": "Some of these results are doubtful; see the notes after them.", "values": {"host_band_gap_eV": 1.77, "stable_charges": [2, 0], "further_charges_may_be_stable": true, "transition_levels": [{"charges": "+2/0", "above_valence_band_eV": 1.45, "below_conduction_band_eV": 0.32}], "formation_energy_with_fermi_level_at_valence_band_top_eV": {"+2": -1.77, "0": 1.13}, "formation_energy_with_fermi_level_in_mid_gap_eV": 0.0, "growth_for_these_energies": {"favours_the_defect": "most", "chemical_potentials_from_elements_at_0_K_eV": {"S": -1.62}, "in_equilibrium_with": ["the phases into which the crystal would decompose, in its place", "elemental Cd", "solid CdS from the Materials Project"]}, "opposite_growth": {"chemical_potentials_from_elements_at_0_K_eV": {"S": -1.0}, "in_equilibrium_with": ["the phases into which the crystal would decompose, in its place", "solid CdO from the Materials Project", "solid CdS from the Materials Project", "solid Cd₃O₂(SO₄) from OQMD"], "adds_to_formation_energy_eV": 0.61}}, "structure": {"cell": {"a": 8.03, "b": 6.96, "c": 6.507}, "sites": [["Cd", "2a", 0, 0.1262, 0], ["Cd", "2a", 0, 0.8214, 0.4485], ["Cd", "4b", 0.2285, 0.6793, 0.0023], ["O", "2a", 0, 0.8263, 0.1096], ["S", "2a", 0, 0.1543, 0.6091], ["S", "4b", 0.2465, 0.3294, 0.1117]], "relaxed_in": "r²SCAN", "starting_structure": "a calculated one from the Alexandria database"}, "ground_state": {"method": "r²SCAN", "program": "our DFT code", "energy_above_hull_meV_per_atom": 37, "magnetic_order": "none"}, "notes_on_the_results": {"notes": ["Charges from +2 to 0 were calculated, in a supercell of 48 atoms whose images lie 9.5 Å apart. There, at one mean-value k-point, away from Γ, VASP relaxed eight defect structures with PBEsol, and then, with r²SCAN, the best at each charge that the defect held. A relaxation stops, often at its first step in the second functional, once it is predicted to gain under 4 meV more in the first or 8 meV in the second, and that gain is counted. One that runs out of steps may have up to 50 meV left. The size correction (after Kumagai and Oba) uses a static permittivity of 9.5 to 10.3 by axis. Of two sites it is on the one that is lowest at a charge of +2, by 0.18 eV in PBEsol. Its other charges were started only there, and on another site its levels may differ.", "Aligned by the mean electrostatic potential, HSE06's valence-band top lies 0.43 eV below r²SCAN's, and its conduction-band bottom 0.21 eV above r²SCAN's, whose gap is 1.13 eV with the supercell's settings. Unless it is said below, a deep level stays put while those edges move, so its depth changes by that edge's shift.", "The level (+2/0) takes more than one electron at once (negative U), and there the charge +1 lies 0.23 eV higher by a hydrogen-like estimate.", "At a charge of +2, its 4 nearest Cd (at first 2.56 Å away) move about 0.6 Å outwards. At a charge of 0, its 4 nearest Cd (at first 2.56 Å away) move by up to 0.6 Å outwards and 0.6 Å inwards.", "These energies put the crystal 37 meV per atom above its competing phases of other formulas, so it is taken as level with them, which narrows the chemical potentials' range or fixes them.", "No run was made at a negative charge, since the search stops where PBEsol shows no level of the defect's own for more electrons, so such a state isn't ruled out.", "O₂ is taken as no richer than at 1000 K and 1 bar, and all else is at 0 K. With the Fermi level less than 0.89 eV above the valence-band top its energy is below zero, so it would form until it had pushed the Fermi level back."]}, "run_times": {"this_property": ["Our DFT code, r²SCAN single point (16 atoms, 36 k-points): 18 s on 4 vCPUs (AMD EPYC).", "Our DFT code, HSE06 single point (16 atoms, 54 k-points): 3.5 min on 16 vCPUs (AMD EPYC).", "Our DFT code, r²SCAN single point with band energies (16 atoms, 54 k-points, bands at 4 k-points): 21 s on 4 vCPUs (AMD EPYC).", "Our DFT code, r²SCAN DFPT Γ-point phonons, permittivity and Born charges with their ground state (16 atoms, 72 k-points, 336-point k-mesh for the density and further k-points of its own for the field's response): 6.7 min on 16 vCPUs (AMD EPYC).", "pydefect, finite-size charge corrections, 7 runs: 2 to 3 s each on 4 vCPUs (AMD EPYC), summing to 16 s.", "Its runs, timed or not, include those on the perfect crystal, and any on an element, but not those behind its hull of competing phases."]}}